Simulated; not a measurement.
{"formula": "Au4GaAl", "space_group": "P4/mmm", "property": "electric field gradients and quadrupole couplings", "method": {"name": "r²SCAN", "program": "dft", "known_error": "These runs use's own PAW data, which differ from the ground state's."}, "notes": ["The gradients are for atoms at rest. Vzz is the tensor's principal value of largest size. A coupling is the size of eQVzz/h, for the isotope's tabulated quadrupole moment Q (Stone, IAEA, INDC(NDS)-0833, 2021). A site's number counts its element's sites in the structure's order.", "Spin–orbit coupling is left out, which can move the gradients at and beside Au. In our tests it moved some heavy elements' by next to nothing, and Bi's in Bi₂Se₃ by over half."], "caution": "Some of these results are doubtful; see the notes after them.", "values": {"sites": {"Au1": {"Vzz_1e21_V_per_m2": -17.1, "asymmetry": 0.0, "Vzz_axis": "along c (along its bonds to Au and Ga)", "isotope": "197Au", "quadrupole_coupling_size_MHz": 226, "highest_NQR_line_MHz": 113}, "Au2": {"Vzz_1e21_V_per_m2": -16.4, "asymmetry": 0.0, "Vzz_axis": "along c (along its bonds to Al and Au)", "isotope": "197Au", "quadrupole_coupling_size_MHz": 216, "highest_NQR_line_MHz": 108}, "Ga": {"Vzz_1e21_V_per_m2": -1.3, "asymmetry": 0.0, "isotope": "69Ga", "quadrupole_coupling_size_MHz": 5.36, "highest_NQR_line_MHz": 2.68}, "Al": {"Vzz_1e21_V_per_m2": -0.52, "asymmetry": 0.0, "isotope": "27Al", "quadrupole_coupling_size_MHz": 1.84, "highest_NQR_line_MHz": 0.552}}}, "structure": {"cell": {"a": 3.401, "c": 8.696}, "sites": [["Au", "2g", 0, 0, 0.3437], ["Au", "2h", 0.5, 0.5, 0.1618], ["Ga", "1a", 0, 0, 0], ["Al", "1d", 0.5, 0.5, 0.5]], "relaxed_in": "r²SCAN", "starting_structure": "a calculated one from the Alexandria database"}, "ground_state": {"method": "r²SCAN", "program": "dft", "energy_above_hull_meV_per_atom": 59, "magnetic_order": "none"}, "notes_on_the_results": {"notes": ["By Löwdin's projections in the DFT code, Au1's d orbitals hold 9.66 electrons, and dxy + dx²−y² − (dxz + dyz)/2 − dz² is 0.00, with z along the axis of Vzz; Au2's d orbitals hold 9.66 electrons, and dxy + dx²−y² − (dxz + dyz)/2 − dz² is +0.01, with z along the axis of Vzz. These counts move charge from anions to cations, so they compare only between sites with like neighbours, and to about 0.03 electron. A positive imbalance makes Vzz more positive, but uneven p orbitals, which aren't counted, often outweigh it.", "The gradient at Au1 and Au2 is less sure than the known error says. Those of linear gold(I) were 11 to 38% too small, and those of square-planar gold(III) up to 1.9 mm/s off, most of all where the measured one is near zero.", "At Ga and Al, a coarser mesh of k-points may change the gradient by up to a quarter, or by 0.04 × 10²¹ V/m² where it is small."]}, "run_times": {"this_property": ["r²SCAN single point with electric field gradients (6 atoms, 3,888 k-points): 69 s on 4 vCPUs (Intel Xeon).", "r²SCAN single point with electric field gradients on a coarser k-mesh as a check (6 atoms, 1,690 k-points): 14 s on 4 vCPUs (Intel Xeon).", "r²SCAN single point (6 atoms, 800 k-points): 13 s on 4 vCPUs (AMD EPYC).", "Together these used 6.4 vCPU-minutes."]}}